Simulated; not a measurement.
{"formula": "ZnMnSn2O6", "space_group": "R3", "property": "effective masses", "method": {"name": "r²SCAN+U without spin–orbit coupling or phonons, as the bare bands' conductivity masses, averaged over each edge's carriers at 300 K", "program": "The DFT code and BoltzTraP2 26.3.1"}, "notes": ["A carrier's mass is the harmonic mean over directions.", "The distance to the next band is the least at one k-point, among the states within 0.1 eV of the edge.", "The masses are averaged over magnetic domains.", "The moments are held in their order, which a real crystal may have lost at 300 K. Another order, even of nearly the same energy, can halve or double a heavy mass.", "These masses can depend strongly on the U, and with the same U two codes differed by a quarter in one of our tests. Real carriers in such a crystal may hop as small polarons, which are left out.", "The remaining notes are on the crystal's structure and ground state.", "In our tests on oxides of divalent Mn or Ni, the gap in r²SCAN with a U was mostly too narrow, by up to 1.8 eV.", "r²SCAN+U can choose the wrong magnetic order, or give one to a crystal that really has none."], "caution": "Some of these results are doubtful; see the notes after them.", "structure": {"cell": {"a": 5.34, "c": 14.278}, "sites": [["Zn", "3a", 0, 0, 0], ["Mn", "3a", 0, 0, 0.2718], ["Sn", "3a", 0, 0, 0.4848], ["Sn", "3a", 0, 0, 0.786], ["O", "9b", 0.0058, 0.6978, 0.3885], ["O", "9b", 0.0453, 0.3595, 0.5493]], "relaxed_in": "r²SCAN+U (U = 1.7 eV on Mn)", "starting_structure": "a calculated one, made by putting other elements into a structure from the Materials Project or the Crystallography Open Database and relaxing it with the learned potential PET-OMat"}, "values": {"electron_mass_mₑ": 0.26, "electron_masses_by_direction_mₑ": {"in the ab plane": 0.25, "along c": 0.27}, "electron_density_of_states_mass_mₑ": 0.26, "effective_density_of_conduction_states_at_300_K_per_cm3": 3.2e+18, "distance_to_the_next_conduction_band_of_its_spin_eV": 3.0, "hole_mass_mₑ": 8.6, "hole_masses_by_direction_mₑ": {"in the ab plane": 10, "along c": 6.6}, "hole_density_of_states_mass_mₑ": 8.6, "effective_density_of_valence_states_at_300_K_per_cm3": 6.3e+20, "distance_to_the_next_valence_band_of_its_spin_eV": 0.04}, "ground_state": {"method": "r²SCAN+U", "program": "dft", "energy_above_hull_meV_per_atom": 33, "magnetic_order": "antiferromagnetic"}, "notes_on_the_results": {"notes": ["The gap of these bands, 1.21 eV, is well under HSE06's, 2.13, so a light band's mass is probably too light.", "The magnetic cell is twice as large as the crystal's primitive cell. That folds the bands, so the next band can be the same one, brought from another wavevector."], "on_the_method": {"known_error": "We have no test on magnets or on bands as narrow as its holes', whose masses depend strongly on the functional and the U, and whose real carriers often hop as small polarons."}}, "run_times": {"this_property": ["r²SCAN+U single point with band energies, 5 runs (20 atoms, 200 k-points, spin-polarised): from 63 s (bands at 114 k-points) to 98 s (bands at 320 k-points) on 16 vCPUs (AMD EPYC), summing to 6.8 min.", "BoltzTraP2, band interpolation and Boltzmann transport (20 atoms, 6 bands, 526 irreducible k-points): 7 s on 4 vCPUs (AMD EPYC).", "Together these used 1.8 vCPU-hours."]}}